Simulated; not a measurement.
{"formula": "KNa5Be8O11", "space_group": "P-1", "property": "relaxed structure and formation energy", "method": {"name": "r²SCAN", "program": "dft", "known_error": "On oxides and halides in our tests, it missed measured formation enthalpies by 0.07 eV per atom and volumes by 1% on average. Its competing phases and elements may have used any of our builds. Put on one zero, their energies agreed within 0.13 meV per atom in nine of ten, but about one magnetic run in fifty ended in another state."}, "notes": ["A learned potential took the relaxation's first steps, and DFT finished it. No distortion of lower symmetry was looked for, except any that an order of spins or orbitals brings, so the crystal may be unstable against one.", "The hull is built from a list of measured and predicted phases of these elements, in the same method. Most of those were relaxed by a learned potential and then loosely by DFT, which in a few left the potential's cell as it was.", "A label such as Na1 counts that element's sites, in the structure's order.", "The formation energy is relative to bcc K, bcc Na, hcp Be and O₂ molecules.", "Our list of phases has no other structure of this formula, so none was compared.", "The gap in r²SCAN is typically 20 to 30% too narrow, by our tests."], "caution": "Some of these results are doubtful; see the notes after them.", "structure": {"cell": {"a": 6.398, "b": 9.42, "c": 10.409, "alpha": 64.45, "beta": 88.8, "gamma": 70.26}, "sites": [["K", "2i", 0.2564, 0.2302, 0.0617], ["Na", "2i", 0.2324, 0.7348, 0.5388], ["Na", "2i", 0.249, 0.9458, 0.9753], ["Na", "2i", 0.2545, 0.4451, 0.4829], ["Na", "2i", 0.3732, 0.1393, 0.3698], ["Na", "2i", 0.4073, 0.6382, 0.8586], ["Be", "2i", 0.0022, 0.593, 0.7537], ["Be", "2i", 0.0509, 0.9124, 0.7321], ["Be", "2i", 0.1182, 0.7838, 0.2684], ["Be", "2i", 0.1609, 0.2846, 0.7621], ["Be", "2i", 0.229, 0.6112, 0.1418], ["Be", "2i", 0.2827, 0.1099, 0.6494], ["Be", "2i", 0.4085, 0.8434, 0.2962], ["Be", "2i", 0.455, 0.3454, 0.7865], ["O", "2i", 0.0214, 0.7655, 0.1328], ["O", "2i", 0.0264, 0.7598, 0.7249], ["O", "2i", 0.0626, 0.2656, 0.6253], ["O", "2i", 0.1433, 0.9609, 0.2362], ["O", "2i", 0.1904, 0.4625, 0.7226], ["O", "2i", 0.2166, 0.4341, 0.2], ["O", "2i", 0.2833, 0.9286, 0.7229], ["O", "2i", 0.3782, 0.6572, 0.3345], ["O", "2i", 0.4216, 0.1551, 0.8248], ["O", "2i", 0.4398, 0.6442, 0.0818], ["O", "2i", 0.4832, 0.1482, 0.5724]], "relaxed_in": "r²SCAN", "before_relaxation": {"source": "a guess, made by putting other elements into another crystal's structure, and relaxing or resizing it with learned potentials", "space_group": "P-1", "cell": {"a": 6.403, "b": 9.434, "c": 10.502, "alpha": 64.13, "beta": 88.79, "gamma": 70.22}, "sites": [["K", "2i", 0.2463, 0.2344, 0.0584], ["Na", "2i", 0.224, 0.7412, 0.5373], ["Na", "2i", 0.2575, 0.9453, 0.9734], ["Na", "2i", 0.2591, 0.4462, 0.4859], ["Na", "2i", 0.3781, 0.1408, 0.3676], ["Na", "2i", 0.4099, 0.6382, 0.8599], ["Be", "2i", 0.0022, 0.5928, 0.7537], ["Be", "2i", 0.05, 0.9125, 0.7299], ["Be", "2i", 0.1195, 0.7833, 0.2694], ["Be", "2i", 0.1599, 0.2844, 0.7602], ["Be", "2i", 0.2286, 0.6122, 0.1413], ["Be", "2i", 0.2805, 0.1117, 0.6459], ["Be", "2i", 0.4093, 0.8428, 0.2978], ["Be", "2i", 0.4534, 0.3458, 0.7848], ["O", "2i", 0.0222, 0.7658, 0.135], ["O", "2i", 0.0261, 0.7597, 0.7241], ["O", "2i", 0.0613, 0.2667, 0.6246], ["O", "2i", 0.1441, 0.96, 0.2402], ["O", "2i", 0.1885, 0.4625, 0.7219], ["O", "2i", 0.2127, 0.4367, 0.1942], ["O", "2i", 0.2814, 0.9299, 0.7195], ["O", "2i", 0.3801, 0.6569, 0.3354], ["O", "2i", 0.4217, 0.1554, 0.8232], ["O", "2i", 0.4409, 0.6447, 0.0837], ["O", "2i", 0.4813, 0.1503, 0.5708]]}}, "values": {"formation_energy_eV_per_atom": -2.441, "energy_above_hull_meV_per_atom": 0, "cohesive_energy_eV_per_atom": 5.16, "band_gap_eV": 4.52, "density_g_per_cm3": 2.53, "volume_Å3_per_atom": 10.54, "magnetic_order": "none", "dimensions_of_bonding": 3, "is_polar": false, "nearest_neighbours_Å": {"Be–O": 1.53, "Na–O": 2.28, "K–O": 2.7}, "neighbours": {"K": "9 O at 2.70 to 3.22 Å, 6 Be at 2.98 to 3.28 Å and 4 Na at 2.98 to 3.19 Å [1 more O at 3.61 Å]", "Na1": "5 O at 2.37 to 2.59 Å [1 more O at 2.87 Å]", "Na2": "8 O at 2.41 to 3.00 Å and 8 Be at 2.84 to 3.13 Å [distorted NaO₈ cube; 2 more O at 3.45 to 3.47 Å]", "Na3": "7 O (6 at 2.32 to 2.67 and 1 at 3.01 Å), 4 Be at 2.80 to 2.86 Å and 1 Na at 2.99 Å [1 more O at 3.23 Å]", "Na4 and Na5": "5 O at 2.28 to 2.46 Å [more O from 3.21 Å]", "Be1, Be2 and Be5": "3 O at 1.53 to 1.57 Å [BeO₃ trigonal plane]", "Be3, Be4, Be7 and Be8": "4 O at 1.59 to 1.75 Å [BeO₄ tetrahedron, angles 95 to 119°]", "Be6": "4 O (3 at 1.54 to 1.58 and 1 at 2.30 Å) and 2 Be at 2.29 and 2.33 Å [BeO₄, with angles of 85 to 121°]", "O1": "3 Be (1 at 1.57, 1 at 1.63 and 1 at 1.65 Å), 2 Na at 2.43 and 2.62 Å and 1 K at 2.70 Å", "O2": "2 Be at 1.53 Å (167° apart), 3 Na (1 at 2.37 and 2 at 2.46 Å) and 1 K at 2.85 Å", "O3": "3 Be (1 at 1.58, 1 at 1.63 and 1 at 1.67 Å) and 3 Na (1 at 2.39, 1 at 2.55 and 1 at 2.57 Å)", "O4": "3 Be (1 at 1.55, 1 at 1.62 and 1 at 1.64 Å), 1 K at 2.73 Å and 3 Na (1 at 2.84, 1 at 2.87 and 1 at 3.00 Å)", "O5": "3 Be (1 at 1.55, 1 at 1.62 and 1 at 1.64 Å) and 2 Na at 2.55 and 2.59 Å", "O6": "2 Be at 1.54 Å (120° apart), 3 Na (2 at 2.41 and 1 at 3.01 Å) and 1 K at 2.80 Å", "O7": "2 Be at 1.54 Å (116° apart), 3 Na (1 at 2.31, 1 at 2.38 and 1 at 2.70 Å) and 1 K at 3.22 Å", "O8": "3 Be (1 at 1.63, 1 at 1.64 and 1 at 1.70 Å) and 3 Na (1 at 2.32, 1 at 2.59 and 1 at 2.67 Å)", "O9": "4 Be (2 at 1.64, 1 at 1.75 and 1 at 2.30 Å), 2 Na at 2.51 and 2.61 Å and 2 K at 2.93 and 3.19 Å", "O10": "2 Be at 1.54 and 1.59 Å (99° apart), 3 Na (1 at 2.29, 1 at 2.36 and 1 at 2.41 Å) and 1 K at 2.70 Å", "O11": "2 Be at 1.56 and 1.59 Å (93° apart) and 4 Na at 2.28 to 2.46 Å"}, "shortest_distances_of_other_pairs_Å": {"Be–Be": 2.16, "Na–Be": 2.61, "Na–Na": 2.84}, "lowest_mixture_of_other_formulas": [{"formula": "BeO", "space_group": "P6_3mc", "share_of_atoms": 0.44, "formation_energy_eV_per_atom": -2.978, "structure_is_from": "the Materials Project"}, {"formula": "Na2BeO2", "space_group": "P2_1/c", "share_of_atoms": 0.3, "formation_energy_eV_per_atom": -2.075, "structure_is_from": "the Materials Project"}, {"formula": "K2Na4Be2O5", "space_group": "P4_2/mnm", "share_of_atoms": 0.26, "formation_energy_eV_per_atom": -1.928, "structure_is_from": "the Materials Project"}], "energy_above_that_mixture_meV_per_atom": -7}, "notes_on_the_results": {"notes": ["Through its 5 to 8 O, each Na shares a face with 0 to 1 Na, edges with 1 to 4 Na and 2 to 8 Be, and corners with 2 to 6 Na and 6 to 9 Be. Through its 3 to 4 O, each Be shares edges with 2 to 4 Na and 0 to 3 Be, and corners with 2 to 6 Na and 2 to 4 Be (Be–O–Be 98 to 167°). That count leaves out K.", "The relaxed crystal is itself among the listed phases, one built by analogy with a form of RbNa₅Be₈O₁₁.", "No moments survive from a start with parallel spins.", "Whether the band gap is direct is left open, since the calculated cell is nearly 2 copies of a smaller one, whose bands it folds together."]}, "run_times": {"relaxation_and_ground_state": ["The learned potential PET-MAD, first guess at the structure, which DFT may not use (50 atoms): 20 s on 4 vCPUs (AMD EPYC).", "r²SCAN single point, 2 runs (50 atoms): 15 s (24 k-points, spin-polarised) and 32 s (72 k-points) on 16 vCPUs (Intel Xeon).", "r²SCAN relaxation (50 atoms, 24 k-points, 5 steps): 35 s on 16 vCPUs (Intel Xeon).", "r²SCAN single point with band energies, 3 runs (50 atoms, 24 k-points): from 13 s (bands at 22 k-points) to 55 s (bands at 91 k-points) on 16 vCPUs (Intel Xeon), summing to 81 s.", "Together these used 45 vCPU-minutes."]}}